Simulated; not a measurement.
{"formula": "La2Pt3AgZn4", "space_group": "P-4m2", "property": "plasma frequency and Fermi velocity", "method": {"name": "r²SCAN", "program": "The DFT code and BoltzTraP2 26.3.1", "known_error": "In our tests on 28 metals, its plasma frequencies missed the measured ones by 13% in the median and were mostly too high, most of all in the magnets Fe and FeSn, at 1.7 and 2.6 times the measured."}, "notes": ["BoltzTraP2 interpolated the bands from 270 irreducible k-points. The sums over the Fermi surface are at 300 K, without spin–orbit coupling. The plasma frequency is Drude's, unscreened. All electrons are taken to have one mean free path λ, which isn't calculated. Correlations that make electrons heavier are left out."], "structure": {"cell": {"a": 4.218, "c": 10.999}, "sites": [["La", "2g", 0, 0.5, 0.2562], ["Pt", "1a", 0, 0, 0], ["Pt", "2g", 0, 0.5, 0.6368], ["Ag", "1b", 0.5, 0.5, 0], ["Zn", "1c", 0.5, 0.5, 0.5], ["Zn", "1d", 0, 0, 0.5], ["Zn", "2g", 0, 0.5, 0.8673]], "relaxed_in": "r²SCAN", "starting_structure": "a calculated one from the Alexandria database"}, "values": {"plasma_frequency_eV": 4.22, "rms_fermi_velocity_1e5_m_per_s": 4.96, "resistivity_times_mean_free_path_1e-16_ohm_m2": 14.4, "lowest_plasma_frequency_eV": 3.39, "highest_plasma_frequency_eV": 4.58, "resistivity_times_mean_free_path_along_best_axis_1e-16_ohm_m2": 12.0, "resistivity_times_mean_free_path_along_worst_axis_1e-16_ohm_m2": 24.7}, "ground_state": {"method": "r²SCAN", "program": "dft", "energy_above_hull_meV_per_atom": 48, "magnetic_order": "none"}, "notes_on_the_results": {"notes": ["The plasma frequency is 4.58 eV in the ab plane and 3.39 along c, with a root mean square of 4.22. On their own k-mesh, these sums have 0.54 states per eV and atom at the Fermi level.", "The resistivity times λ is 12.0 × 10⁻¹⁶ Ω m² in the ab plane and 24.7 along c, with a harmonic mean of 14.4."]}, "run_times": {"this_property": ["r²SCAN single point with band energies (10 atoms, 256 k-points, bands at 50 k-points): 33 s on 4 vCPUs (Intel Xeon).", "r²SCAN single point with band energies, 4 runs (10 atoms, 256 k-points): from 15 s (bands at 115 k-points) to 35 s (bands at 320 k-points) on 16 vCPUs (AMD EPYC), summing to 97 s.", "BoltzTraP2, band interpolation and Boltzmann transport, 3 runs (10 atoms, 10 bands): from 7 s (50 irreducible k-points) to 7 s (270 irreducible k-points) on 4 vCPUs (AMD EPYC), summing to 21 s.", "Together these used 29 vCPU-minutes."]}}